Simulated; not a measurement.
{"formula": "CuCrF6", "space_group": "R-3", "property": "lattice thermal conductivity", "of": {"temperature_K": 300}, "method": {"name": "the phonons' Boltzmann equation with three-phonon, four-phonon and isotope scattering but none by spins, and wave-like tunnelling between branches, on forces from r²SCAN+U", "program": "The DFT code, phono3py 4.13 and FourPhonon 1.3, with our own scripts for the force constants and the isotopes' scattering", "known_error": "In our test of r²SCAN near 300 K on 44 crystals that are bonded in three dimensions, it lay typically 13% above single crystals' measured values and 50% above polycrystals', and one in ten was off by a factor of 2. None of those was a metal or a magnet, or held hydrogen. Our tests used an earlier version of our scripts."}, "notes": ["The conductivity is a mean over directions, for the perfect lattice as it is at 0 K, whether or not that survives to this temperature.", "The force constants were fitted to the forces in 170 randomly displaced supercells, with Born charges found by perturbation theory with PBEsol+U, on the crystal as relaxed in that, with a U of 2.8 eV on Cr and 7 eV on Cu.", "The forces are those of the ferrimagnetic state that was calculated, at 0 K. Heat that the spins carry is left out, and so is their scattering of phonons. That scattering would lower the lattice's part, above all where the spins are disordered. In our test at 300 K, MnF₂, MnO and MnTe, and NiO and Fe₂O₃ with a U, came out at 0.7 to 1.4 times their measured conductivities, but Cr₂O₃ at 3.4 times.", "The strongest bonds set the cubic forces' share, which says little of a loosely held atom.", "The carriers' medians are weighted by the heat that each mode carries, and that of the free path needn't be the product of the other two. These medians follow whichever modes still carry the heat, so more scattering can raise them.", "Branches are counted from the lowest at each wavevector.", "The phonons' mesh has 1,089 wavevectors, and a listed mode's share of the heat is that of all its equivalent wavevectors together. The modes nearest Γ also stand for the longer waves that the mesh misses, so their shares, and those of the lowest frequencies, depend on the mesh.", "Tunnelling between branches is in the conductivity, and is left out of the shares of the heat and of the medians.", "The crystal is taken as perfectly ordered, and any mixing of its elements on one kind of site, as in a solid solution, would usually lower the conductivity, and greatly if their masses differ widely.", "The heat capacity and the diffusivity too are the vibrations' alone.", "Wavevectors q are in the reciprocal axes of the conventional cell.", "The remaining notes are on the crystal's structure and ground state.", "r²SCAN+U can choose the wrong magnetic order, or give one to a crystal that really has none."], "caution": "Some of these results are doubtful; see the notes after them.", "structure": {"cell": {"a": 4.824, "c": 13.17}, "sites": [["Cu", "3a", 0, 0, 0], ["Cr", "3b", 0, 0, 0.5], ["F", "18f", 0.0034, 0.3616, 0.2492]], "relaxed_in": "r²SCAN+U (U = 1 eV on Cr)", "starting_structure": "a calculated one, made by putting other elements into a structure from the Materials Project or the Crystallography Open Database and relaxing it with the learned potential PET-OMat"}, "values": {"conductivity_W_per_m_K": 14, "conductivity_by_axis_W_per_m_K": {"a": 12, "b": 12, "c": 18}, "isotopically_pure_conductivity_W_per_m_K": 14, "conductivity_in_100_nm_grains_W_per_m_K": 9.7, "conductivity_by_axis_within_one_100_nm_grain_W_per_m_K": {"a": 8.4, "b": 8.4, "c": 12}, "frequency_below_which_heat_is_carried_in_100_nm_grains_cm-1": {"50%": 104, "90%": 234}, "percent_of_heat_by_the_lowest_three_branches_in_100_nm_grains": 80, "lattice_thermal_diffusivity_mm2_per_s": 4.4, "isochoric_heat_capacity_MJ_per_m3_K": 3.05, "heat_carriers": {"median_free_path_nm": 30, "median_speed_km_per_s": 3.6, "median_lifetime_ps": 7.5, "percent_of_heat_capacity_that_carries_half_the_heat": 2.4}, "frequency_below_which_heat_is_carried_cm-1": {"50%": 91, "90%": 200}, "percent_of_heat_by_frequency_cm-1": {"0 to 50": 21, "50 to 100": 36, "100 to 150": 28, "150 to 200": 5, "200 to 250": 4, "250 to 300": 1, "over 300": 5}, "percent_of_heat_by_branch": {"1": 35, "2": 31, "3": 19, "4": 1, "5": 1, "6": 1, "7 to 24": 11}, "modes_that_carry_the_most_heat": [{"branch": 2, "at": "q = (1/11, 0, 0)", "equivalent_wavevectors": 6, "frequency_cm-1": 26, "speed_km_per_s": 4.7, "lifetime_ps": 47, "percent_of_heat": 3.3}, {"branch": 1, "at": "q = (1/11, 0, 0)", "equivalent_wavevectors": 6, "frequency_cm-1": 25, "speed_km_per_s": 4.1, "lifetime_ps": 48, "percent_of_heat": 2.6}, {"branch": 2, "at": "q = (0, 1/11, 1/3)", "equivalent_wavevectors": 6, "frequency_cm-1": 35, "speed_km_per_s": 4.0, "lifetime_ps": 51, "percent_of_heat": 2.6}, {"branch": 3, "at": "q = (1/11, 0, 0)", "equivalent_wavevectors": 6, "frequency_cm-1": 39, "speed_km_per_s": 6.3, "lifetime_ps": 20, "percent_of_heat": 2.5}, {"branch": 1, "at": "q = (1/11, 0, 1/3)", "equivalent_wavevectors": 6, "frequency_cm-1": 30, "speed_km_per_s": 2.7, "lifetime_ps": 71, "percent_of_heat": 1.7}, {"branch": 3, "at": "q = (0, 0, 1/3)", "equivalent_wavevectors": 2, "frequency_cm-1": 49, "speed_km_per_s": 5.8, "lifetime_ps": 32, "percent_of_heat": 1.6}, {"branch": 1, "at": "q = (0, 1/11, 1/3)", "equivalent_wavevectors": 6, "frequency_cm-1": 32, "speed_km_per_s": 3.2, "lifetime_ps": 40, "percent_of_heat": 1.4}, {"branch": 3, "at": "q = (1/11, 0, 1/3)", "equivalent_wavevectors": 6, "frequency_cm-1": 63, "speed_km_per_s": 5.6, "lifetime_ps": 12, "percent_of_heat": 1.2}], "heat_capacity_weighted_anharmonic_linewidth_percent_of_frequency": 1.8, "cubic_forces_at_classical_thermal_displacements_percent_of_harmonic": 19, "four_phonon_percent_of_heat_carrying_phonons_scattering": 7, "tunnelling_percent_of_conductivity": 3}, "ground_state": {"method": "r²SCAN+U", "program": "dft", "energy_above_hull_meV_per_atom": 0, "magnetic_order": "ferrimagnetic"}, "notes_on_the_results": {"notes": ["Those differ slightly, which adds to the error of any difference between the runs, and can by itself fail a check.", "The Born charges and ε∞ were averaged over the lattice's symmetry, which moved the charges by up to 11% of the largest one.", "The isotopes' scattering is by Tamura's formula, with each atom's density of modes from our own sum over 41,666 wavevectors, in place of phono3py's widths.", "The conductivity along c may not be converged, since the mesh of phonons has no more wavevectors along c than the coarser one that checks it.", "The conductivity would be 7% higher without four-phonon scattering, and 1% lower in the relaxation-time approximation.", "Our own correction for the longest sound waves, which phono3py's mesh samples poorly, gives 8% of the conductivity.", "The grains' walls are taken to scatter every phonon. The conductivity in grains includes 0.45 W/(m K) of tunnelling, which was calculated again with the walls' scattering added to the modes' widths. The values by axis within one grain include tunnelling.", "Tunnelling isn't calculated again for the mean values without four-phonon scattering and with one isotope of each element, but is held at 0.44 W/(m K).", "By the fitted force constants, the lowest optical mode at Γ is 169 cm⁻¹, with 100% of its kinetic energy on F; and the lowest mode of the waves that double the cell, at q = (0, 1/2, 1), is 99 cm⁻¹, with 42% of its kinetic energy on F, 33% on Cu and 25% on Cr. A mode can be low because its atoms are heavy, so these shares needn't show which atom is held most loosely.", "A separate calculation of its harmonic spectrum, by frozen waves, found no imaginary mode at its own wavevectors.", "The remaining notes are on the crystal's structure and ground state.", "The crystal has moments on Cu, which has no U, and in our tests on such compounds the gap in r²SCAN+U was typically a third of HSE06's."]}, "run_times": {"this_property": ["Drawing of randomly displaced supercells: 2 s on 4 vCPUs (AMD EPYC).", "r²SCAN+U single point, 174 runs (spin-polarised): from 10 s (24 atoms, 24 k-points) to 51 s (40 atoms, 50 k-points) on 16 vCPUs, summing to 50 min.", "PBEsol+U single point, 5 runs (8 atoms, 100 k-points, spin-polarised): 7 s to 2.0 min each on 4 vCPUs (AMD EPYC), summing to 5.1 min.", "PBEsol+U search for the lowest filling of the orbitals, 3 runs (8 atoms, 3×3×3 k-mesh, spin-polarised, light settings): 6 to 42 s each on 4 vCPUs (AMD EPYC), summing to 69 s.", "PBEsol+U single point, 6 runs (8 atoms, spin-polarised): from 7 s (48 k-points, light settings) to 18 s (100 k-points) on 4 vCPUs (AMD EPYC), summing to 71 s.", "PBEsol+U single point, 2 runs (8 atoms, spin-polarised): 15 s (448 k-points) and 16 s (384 k-points) on 16 vCPUs (AMD EPYC).", "PBEsol+U relaxation (8 atoms, 6×6×6 k-mesh, spin-polarised, 17 steps): 81 s on 4 vCPUs (AMD EPYC).", "PBEsol+U relaxation, 2 runs (8 atoms, 210 k-points, spin-polarised): 11 s (2 steps) and 32 s (13 steps) on 16 vCPUs (AMD EPYC).", "PBEsol+U single point with band energies, 2 runs (8 atoms, 448 k-points, spin-polarised): 13 s (bands at 45 k-points) and 22 s (bands at 657 k-points) on 16 vCPUs (AMD EPYC).", "PBEsol+U DFPT permittivity and Born charges with their ground state (8 atoms, 252 k-points, further k-points of its own for the field's response, spin-polarised): 89 s on 16 vCPUs (AMD EPYC).", "phono3py and FourPhonon, phonon Boltzmann transport with three-phonon scattering and randomly sampled four-phonon processes, after a fit of force constants to given forces (8 atoms, 1,089 three-phonon q-points): 3.9 min on 16 vCPUs (Intel Xeon).", "Together these used 16 vCPU-hours."]}}